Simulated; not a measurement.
{"formula": "LiH", "space_group": "Fm-3m", "property": "the optical frequencies, with the atoms that move in each", "method": {"name": "lattice dynamics at Γ, starting from the crystal as relaxed in HSE06", "program": "our DFT code", "run_in": "HSE06", "as_run": ["Our DFT code calculated the vibrations at Γ by perturbation theory in HSE06, for the relaxed crystal."], "in_general": "The harmonic frequencies at the zone centre of the primitive cell are calculated in the ground state's own method and magnetic order, for a metal or an insulator. They leave out the longitudinal shift, anharmonicity and the rest of the zone, so they can't show that a crystal is stable. Against 15 or more crystals' measurements, r²SCAN's and HSE06's highest frequency was typically 2 or 3% off, more if soft. Our DFT code gives the force constants, or VASP the forces on displaced atoms, from which our own scripts take them. The scripts impose the crystal's symmetry and the acoustic sum rule, and find the modes."}, "notes": ["Our DFT code calculated the vibrations at Γ by perturbation theory in HSE06, for the relaxed crystal."], "values": {"lowest_optical_vibration_at_Γ_in_cm⁻¹": 607, "highest_vibration_at_Γ_without_the_longitudinal_shift_in_cm⁻¹": 607}, "structure": {"cell": {"a": 3.988}, "sites": [["Li", "4a", 0, 0, 0], ["H", "4b", 0.5, 0.5, 0.5]], "relaxed_in": "HSE06", "starting_structure": "a measured one, of the deuterated compound, from the Crystallography Open Database"}, "notes_on_the_results": {"notes": ["Optical vibrations at Γ in cm⁻¹: 607 (×3). Its kinetic energy is 87% H and 13% Li. In a polar crystal these are the transverse frequencies.", "Each element's frequency in cm⁻¹, if one of its atoms moved in every primitive cell, all in step, with the other atoms held, as a root mean square over sites and directions: Li 216 and H 567. That leaves out the forces between an atom and its own copies, the nearest 2.8 Å away, so an atom that moved alone could be far faster. The root mean square of all the frequencies at Γ, with the three acoustic ones as zero, is 429 cm⁻¹."]}, "run_times": {"this_calculation": ["Our DFT code, HSE06 DFPT Γ-point phonons with their ground state (2 atoms, 8×8×8 k-mesh): 6 s on 16 vCPUs (Intel Xeon)."]}}